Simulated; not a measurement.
{"material": "amorphous Zr₁O₁.₇₁N₀.₁₉ on 3C-SiC", "family": "amorphous insulators on silicon, germanium and other cubic channels", "design": {"channel": "3C-SiC", "host": "Zr", "guest": null, "share": 0.2, "nitrogen": 0.1}, "what": "one periodic stack of amorphous Zr₁O₁.₇₁N₀.₁₉ and 3C-SiC(001), with two interfaces", "formula": "Zr28C60N8O64Si70", "method": "A stack is periodic, with two abrupt interfaces on 3C-SiC(001), and has no native oxide, interlayer, hydrogen or fixed charge. Both of the channel's faces end in Si. The insulator has just enough extra anions to take the electrons of the faces' cut bonds. The insulator was melted and quenched between the faces by the learned potential PET-MAD, with every mass set to 25 u, under restraints that keep the channel whole, its back bonds free of anions, the anions apart and the film unpolarised. Then r²SCAN relaxed it for up to about eight steps at one k-point, with the channel's inner planes held, and lined up the two sides by the potentials at their atoms. The insulator's edges are medians over 6 cells of the glass alone, which PET-MAD quenched and r²SCAN relaxed. They are from PBE0 with 1/ε∞ of exact exchange, in one snapshot of PET-MAD's zero-point and 300 K vibrations. The channel's edges are HSE06's at r²SCAN's lattice, with the valence edge raised as spin–orbit coupling raises r²SCAN's. The code is our DFT code, but for the channel's lattice and spin–orbit shift and the glass's ε∞, which are VASP's.", "check_against_measurements": {"summary": "This method failed its check, against internal photoemission from one group on 12 channels and photoemission from seven groups on silicon. Between channels, a change in the insulator's conduction edge over the channel's valence edge was 0.68 eV off (root mean square), where 0.5 was allowed and predicting no change gives 0.70. A change of insulator was 0.69 eV off for electrons, against 0.64, and 0.87 for holes, against 0.92. Without silica, both were about twice as far off as predicting no change. Against internal photoemission, the conduction edges of insulators other than silica lay 0.5 eV too low on silicon, on average, and 0.5 eV too high on germanium. Barriers for holes were 0.7 eV too high on average, and Al₂O₃'s and HfO₂'s on silicon 0.9 to 2.3 eV too high. Nine of the alloy channels weren't compared, SiGe among them. The channel's gap, which the barrier for electrons subtracts, is unchecked, as are the density, the permittivity and the bonds.", "properties": {}}, "caveats": ["The potential feels no long-range field, and it sets where the ions near the interface end up, and so the interface's dipole. Melting eight pairs again in r²SCAN moved their mean barriers by up to 0.7 eV, and the standard errors leave that out.", "A stack has a gap if r²SCAN gives it over 0.3 eV at its one k-point. The others are averaged in, and the mean is unsound if they are the majority.", "By our own rule, a cell is partly crystallised if its cations' strongest Bragg peak is over half a perfect crystal's. Glassy ones have 0.15 to 0.4 of it, and some lie between.", "The hybrid's gaps of these glasses can miss those of real films by about 2 eV either way. Silica's is 9.9 eV against a measured 8.9 (Afanas'ev and Stesmans, 2000)."], "this_stack": {"electron_barrier_ev": 1.811, "hole_barrier_ev": 0.705, "r2scan_gap_at_one_k_point_ev": 2.203}, "mean_of_all_stacks": {"electron_barrier_ev": 1.655, "hole_barrier_ev": 0.86, "percent_with_a_gap": 100.0}, "partly_crystallised": false, "strongest_bragg_peak_of_the_cations": 0.371, "mean_atom_of_the_channel_faces": {"bonds_to_insulator_anions": 2.0, "bonds_to_insulator_cations": 0.0, "bonds_along_the_face": 0.0, "share_with_under_four_bonds": 0.0}, "largest_force_left_ev_angstrom": 0.065, "quench_ps": 13.8, "structure_from_learned_potential": {"lattice_angstrom": [[8.708, 4.354, 0.0], [-4.354, 8.708, 0.0], [0.0, 0.0, 28.2]], "sites_fractional": [["Si", 0.9666, 0.9854, 0.4682], ["Si", 0.3282, 0.1045, 0.4669], ["Si", 0.1799, 0.3843, 0.4682], ["Si", 0.5268, 0.5165, 0.466], ["Si", 0.3896, 0.7977, 0.4636], ["Si", 0.6751, 0.8916, 0.4569], ["Si", 0.6118, 0.2048, 0.4584], ["Si", 0.8869, 0.2948, 0.4578], ["Si", 0.8128, 0.6043, 0.4596], ["Si", 0.102, 0.7023, 0.4634], ["C", 0.25, 0.2452, 0.4286], ["C", 0.3484, 0.9532, 0.4261], ["C", 0.4516, 0.6512, 0.4253], ["C", 0.5518, 0.3576, 0.4256], ["C", 0.6463, 0.0499, 0.4216], ["C", 0.7474, 0.7482, 0.4218], ["C", 0.8522, 0.4502, 0.4223], ["C", 0.9439, 0.1401, 0.4254], ["C", 0.043, 0.851, 0.426], ["C", 0.1528, 0.5439, 0.4286], ["Si", 0.0993, 0.1944, 0.3874], ["Si", 0.1961, 0.9027, 0.3875], ["Si", 0.3016, 0.5969, 0.3876], ["Si", 0.3994, 0.3026, 0.3873], ["Si", 0.4955, 1.0, 0.3847], ["Si", 0.5973, 0.6986, 0.3847], ["Si", 0.7001, 0.4023, 0.3848], ["Si", 0.7983, 0.0968, 0.3844], ["Si", 0.8988, 0.8007, 0.3851], ["Si", 0.0038, 0.4991, 0.3858], ["C", 0.15, 0.05, 0.3474], ["C", 0.45, 0.15, 0.3474], ["C", 0.35, 0.45, 0.3474], ["C", 0.65, 0.55, 0.3474], ["C", 0.55, 0.85, 0.3474], ["C", 0.85, 0.95, 0.3474], ["C", 0.75, 0.25, 0.3474], ["C", 0.05, 0.35, 0.3474], ["C", 0.95, 0.65, 0.3474], ["C", 0.25, 0.75, 0.3474], ["Si", 0.0, 0.0, 0.3088], ["Si", 0.3, 0.1, 0.3088], ["Si", 0.2, 0.4, 0.3088], ["Si", 0.5, 0.5, 0.3088], ["Si", 0.4, 0.8, 0.3088], ["Si", 0.7, 0.9, 0.3088], ["Si", 0.6, 0.2, 0.3088], ["Si", 0.9, 0.3, 0.3088], ["Si", 0.8, 0.6, 0.3088], ["Si", 0.1, 0.7, 0.3088], ["C", 0.25, 0.25, 0.2702], ["C", 0.35, 0.95, 0.2702], ["C", 0.45, 0.65, 0.2702], ["C", 0.55, 0.35, 0.2702], ["C", 0.65, 0.05, 0.2702], ["C", 0.75, 0.75, 0.2702], ["C", 0.85, 0.45, 0.2702], ["C", 0.95, 0.15, 0.2702], ["C", 0.05, 0.85, 0.2702], ["C", 0.15, 0.55, 0.2702], ["Si", 0.1, 0.2, 0.2316], ["Si", 0.2, 0.9, 0.2316], ["Si", 0.3, 0.6, 0.2316], ["Si", 0.4, 0.3, 0.2316], ["Si", 0.5, 1.0, 0.2316], ["Si", 0.6, 0.7, 0.2316], ["Si", 0.7, 0.4, 0.2316], ["Si", 0.8, 0.1, 0.2316], ["Si", 0.9, 0.8, 0.2316], ["Si", 1.0, 0.5, 0.2316], ["C", 0.15, 0.05, 0.193], ["C", 0.45, 0.15, 0.193], ["C", 0.35, 0.45, 0.193], ["C", 0.65, 0.55, 0.193], ["C", 0.55, 0.85, 0.193], ["C", 0.85, 0.95, 0.193], ["C", 0.75, 0.25, 0.193], ["C", 0.05, 0.35, 0.193], ["C", 0.95, 0.65, 0.193], ["C", 0.25, 0.75, 0.193], ["Si", 0.0, 0.0, 0.1544], ["Si", 0.3, 0.1, 0.1544], ["Si", 0.2, 0.4, 0.1544], ["Si", 0.5, 0.5, 0.1544], ["Si", 0.4, 0.8, 0.1544], ["Si", 0.7, 0.9, 0.1544], ["Si", 0.6, 0.2, 0.1544], ["Si", 0.9, 0.3, 0.1544], ["Si", 0.8, 0.6, 0.1544], ["Si", 0.1, 0.7, 0.1544], ["C", 0.25, 0.25, 0.1158], ["C", 0.35, 0.95, 0.1158], ["C", 0.45, 0.65, 0.1158], ["C", 0.55, 0.35, 0.1158], ["C", 0.65, 0.05, 0.1158], ["C", 0.75, 0.75, 0.1158], ["C", 0.85, 0.45, 0.1158], ["C", 0.95, 0.15, 0.1158], ["C", 0.05, 0.85, 0.1158], ["C", 0.15, 0.55, 0.1158], ["Si", 0.0982, 0.2012, 0.0777], ["Si", 0.2017, 0.9012, 0.0769], ["Si", 0.3051, 0.6041, 0.0749], ["Si", 0.401, 0.3051, 0.0775], ["Si", 0.4966, 0.0029, 0.0785], ["Si", 0.5967, 0.7014, 0.0756], ["Si", 0.7045, 0.4009, 0.0752], ["Si", 0.803, 0.101, 0.0777], ["Si", 0.9001, 0.7998, 0.0783], ["Si", 0.9971, 0.4989, 0.076], ["C", 0.1473, 0.0518, 0.0403], ["C", 0.448, 0.1549, 0.0407], ["C", 0.3592, 0.455, 0.0345], ["C", 0.6549, 0.5521, 0.0334], ["C", 0.5431, 0.8566, 0.0385], ["C", 0.8512, 0.949, 0.0405], ["C", 0.7581, 0.2492, 0.036], ["C", 0.0495, 0.3491, 0.0371], ["C", 0.9489, 0.6529, 0.0376], ["C", 0.2569, 0.7549, 0.035], ["Si", 0.0049, 0.9845, 0.0011], ["Si", 0.29, 0.1212, 0.0031], ["Si", 0.1996, 0.4076, 0.0008], ["Si", 0.5183, 0.4795, 0.993], ["Si", 0.3956, 0.8389, 0.9934], ["Si", 0.6947, 0.9158, 0.0054], ["Si", 0.6028, 0.188, 0.0044], ["Si", 0.919, 0.2718, 0.9931], ["Si", 0.798, 0.635, 0.9966], ["Si", 0.1033, 0.6985, 0.0008], ["Zr", 0.0931, 0.6762, 0.6531], ["O", 0.1447, 0.8545, 0.6871], ["O", 0.9191, 0.2587, 0.5817], ["O", 0.9527, 0.6532, 0.4894], ["O", 0.3708, 0.4191, 0.8694], ["N", 0.8115, 0.2925, 0.7638], ["O", 0.6782, 0.5564, 0.4891], ["Zr", 0.7476, 0.209, 0.6205], ["O", 0.5575, 0.3174, 0.9701], ["O", 0.0226, 0.3331, 0.4891], ["O", 0.0118, 0.8318, 0.6071], ["O", 0.1429, 0.2072, 0.791], ["O", 0.9091, 0.206, 0.6695], ["O", 0.8143, 0.9927, 0.6355], ["Zr", 0.5657, 0.3485, 0.8898], ["N", 0.5678, 0.3258, 0.8079], ["Zr", 0.0074, 0.3648, 0.7798], ["O", 0.1631, 0.0743, 0.8821], ["O", 0.6196, 0.0239, 0.772], ["O", 0.2084, 0.3429, 0.6077], ["Zr", 0.9652, 0.1859, 0.8948], ["O", 0.1514, 0.553, 0.9733], ["O", 0.5573, 0.5163, 0.7343], ["Zr", 0.8371, 0.9032, 0.5695], ["O", 0.0579, 0.8298, 0.7908], ["O", 0.2941, 0.6166, 0.6762], ["Zr", 0.6306, 0.3179, 0.7245], ["N", 0.5154, 0.6566, 0.8385], ["O", 0.9888, 0.3636, 0.8527], ["Zr", 0.3883, 0.4456, 0.5771], ["O", 0.7499, 0.2492, 0.4882], ["Zr", 0.8942, 0.7572, 0.7607], ["O", 0.2262, 0.6783, 0.5958], ["Zr", 0.6269, 0.7141, 0.8971], ["O", 0.9264, 0.3533, 0.9425], ["O", 0.1524, 0.1482, 0.6938], ["Zr", 0.377, 0.9788, 0.897], ["O", 0.299, 0.8481, 0.8466], ["Zr", 0.7506, 0.6045, 0.6382], ["O", 0.5613, 0.909, 0.864], ["O", 0.6785, 0.7638, 0.7655], ["O", 0.5314, 0.5408, 0.9394], ["O", 0.7395, 0.2091, 0.8834], ["O", 0.0508, 0.8394, 0.9727], ["Zr", 0.3392, 0.5146, 0.7339], ["O", 0.5389, 0.8501, 0.4888], ["O", 0.8923, 0.5594, 0.7925], ["O", 0.2436, 0.3539, 0.5206], ["O", 0.9257, 0.075, 0.8326], ["O", 0.276, 0.0721, 0.5216], ["Zr", 0.1372, 0.0017, 0.8156], ["O", 0.8032, 0.7241, 0.8594], ["O", 0.1323, 0.0622, 0.6052], ["Zr", 0.4823, 0.8536, 0.7963], ["O", 0.1068, 0.4481, 0.7145], ["O", 0.639, 0.7715, 0.6614], ["N", 0.3343, 0.9892, 0.9692], ["O", 0.2463, 0.2639, 0.9729], ["Zr", 0.4617, 0.0841, 0.5726], ["Zr", 0.6761, 0.9431, 0.703], ["Zr", 0.3551, 0.2651, 0.814], ["O", 0.4807, 0.1556, 0.4904], ["O", 0.6687, 0.0586, 0.5698], ["O", 0.6304, 0.1417, 0.6833], ["O", 0.6448, 0.0499, 0.9738], ["O", 0.3427, 0.689, 0.7717], ["O", 0.4417, 0.1665, 0.8746], ["Zr", 0.3475, 0.0956, 0.7034], ["O", 0.4478, 0.7872, 0.9404], ["Zr", 0.4304, 0.7552, 0.641], ["Zr", 0.0158, 0.003, 0.6667], ["N", 0.0211, 0.0007, 0.5246], ["O", 0.3414, 0.0411, 0.7854], ["Zr", 0.0545, 0.342, 0.6555], ["N", 0.395, 0.8891, 0.5877], ["O", 0.7061, 0.3977, 0.6578], ["O", 0.4529, 0.904, 0.7048], ["O", 0.5158, 0.58, 0.6131], ["Zr", 0.9253, 0.556, 0.8805], ["Zr", 0.6637, 0.551, 0.8015], ["O", 0.4007, 0.289, 0.732], ["O", 0.1138, 0.6263, 0.8741], ["Zr", 0.1951, 0.8699, 0.5632], ["O", 0.7312, 0.7833, 0.9727], ["O", 0.8925, 0.6845, 0.6924], ["N", 0.9567, 0.1146, 0.9662], ["O", 0.709, 0.4869, 0.8699], ["O", 0.9616, 0.5176, 0.6291], ["O", 0.7734, 0.7154, 0.5784], ["O", 0.8066, 0.9307, 0.4901], ["Zr", 0.2953, 0.6097, 0.8424], ["Zr", 0.0999, 0.1996, 0.5549], ["O", 0.4334, 0.5144, 0.5119], ["O", 0.5232, 0.2982, 0.5809], ["O", 0.8352, 0.5856, 0.9445], ["O", 0.2397, 0.4534, 0.7948], ["O", 0.3983, 0.1254, 0.638], ["Zr", 0.7332, 0.1516, 0.8139], ["N", 0.2407, 0.7635, 0.4951], ["O", 0.875, 0.9491, 0.7255]]}, "structure_after_r2scan": {"lattice_angstrom": [[8.708, 4.354, 0.0], [-4.354, 8.708, 0.0], [0.0, 0.0, 28.2]], "sites_fractional": [["Si", 0.9672, 0.984, 0.4686], ["Si", 0.3286, 0.1025, 0.4676], ["Si", 0.1791, 0.383, 0.4689], ["Si", 0.5255, 0.5148, 0.4659], ["Si", 0.3905, 0.7962, 0.4635], ["Si", 0.6759, 0.8914, 0.4573], ["Si", 0.6114, 0.204, 0.4585], ["Si", 0.8864, 0.294, 0.458], ["Si", 0.8116, 0.6036, 0.4598], ["Si", 0.1017, 0.7009, 0.4633], ["C", 0.2497, 0.2443, 0.4292], ["C", 0.3488, 0.9524, 0.4263], ["C", 0.4517, 0.65, 0.4252], ["C", 0.5518, 0.3565, 0.4256], ["C", 0.6467, 0.0493, 0.4218], ["C", 0.7475, 0.7482, 0.422], ["C", 0.852, 0.4497, 0.4226], ["C", 0.9439, 0.1395, 0.4257], ["C", 0.043, 0.8503, 0.426], ["C", 0.1523, 0.5423, 0.4287], ["Si", 0.0991, 0.1944, 0.3878], ["Si", 0.1963, 0.9024, 0.3877], ["Si", 0.3013, 0.5964, 0.3879], ["Si", 0.3993, 0.3019, 0.3876], ["Si", 0.4957, 0.0, 0.385], ["Si", 0.5976, 0.6985, 0.3849], ["Si", 0.6999, 0.4023, 0.385], ["Si", 0.7985, 0.0964, 0.3847], ["Si", 0.8987, 0.8007, 0.3853], ["Si", 0.0034, 0.4986, 0.3861], ["C", 0.15, 0.05, 0.3474], ["C", 0.45, 0.15, 0.3474], ["C", 0.35, 0.45, 0.3474], ["C", 0.65, 0.55, 0.3474], ["C", 0.55, 0.85, 0.3474], ["C", 0.85, 0.95, 0.3474], ["C", 0.75, 0.25, 0.3474], ["C", 0.05, 0.35, 0.3474], ["C", 0.95, 0.65, 0.3474], ["C", 0.25, 0.75, 0.3474], ["Si", 0.0, 0.0, 0.3088], ["Si", 0.3, 0.1, 0.3088], ["Si", 0.2, 0.4, 0.3088], ["Si", 0.5, 0.5, 0.3088], ["Si", 0.4, 0.8, 0.3088], ["Si", 0.7, 0.9, 0.3088], ["Si", 0.6, 0.2, 0.3088], ["Si", 0.9, 0.3, 0.3088], ["Si", 0.8, 0.6, 0.3088], ["Si", 0.1, 0.7, 0.3088], ["C", 0.25, 0.25, 0.2702], ["C", 0.35, 0.95, 0.2702], ["C", 0.45, 0.65, 0.2702], ["C", 0.55, 0.35, 0.2702], ["C", 0.65, 0.05, 0.2702], ["C", 0.75, 0.75, 0.2702], ["C", 0.85, 0.45, 0.2702], ["C", 0.95, 0.15, 0.2702], ["C", 0.05, 0.85, 0.2702], ["C", 0.15, 0.55, 0.2702], ["Si", 0.1, 0.2, 0.2316], ["Si", 0.2, 0.9, 0.2316], ["Si", 0.3, 0.6, 0.2316], ["Si", 0.4, 0.3, 0.2316], ["Si", 0.5, 1.0, 0.2316], ["Si", 0.6, 0.7, 0.2316], ["Si", 0.7, 0.4, 0.2316], ["Si", 0.8, 0.1, 0.2316], ["Si", 0.9, 0.8, 0.2316], ["Si", 1.0, 0.5, 0.2316], ["C", 0.15, 0.05, 0.193], ["C", 0.45, 0.15, 0.193], ["C", 0.35, 0.45, 0.193], ["C", 0.65, 0.55, 0.193], ["C", 0.55, 0.85, 0.193], ["C", 0.85, 0.95, 0.193], ["C", 0.75, 0.25, 0.193], ["C", 0.05, 0.35, 0.193], ["C", 0.95, 0.65, 0.193], ["C", 0.25, 0.75, 0.193], ["Si", 0.0, 0.0, 0.1544], ["Si", 0.3, 0.1, 0.1544], ["Si", 0.2, 0.4, 0.1544], ["Si", 0.5, 0.5, 0.1544], ["Si", 0.4, 0.8, 0.1544], ["Si", 0.7, 0.9, 0.1544], ["Si", 0.6, 0.2, 0.1544], ["Si", 0.9, 0.3, 0.1544], ["Si", 0.8, 0.6, 0.1544], ["Si", 0.1, 0.7, 0.1544], ["C", 0.25, 0.25, 0.1158], ["C", 0.35, 0.95, 0.1158], ["C", 0.45, 0.65, 0.1158], ["C", 0.55, 0.35, 0.1158], ["C", 0.65, 0.05, 0.1158], ["C", 0.75, 0.75, 0.1158], ["C", 0.85, 0.45, 0.1158], ["C", 0.95, 0.15, 0.1158], ["C", 0.05, 0.85, 0.1158], ["C", 0.15, 0.55, 0.1158], ["Si", 0.0982, 0.2005, 0.0776], ["Si", 0.202, 0.9009, 0.0769], ["Si", 0.305, 0.6029, 0.075], ["Si", 0.4013, 0.3039, 0.0774], ["Si", 0.4967, 0.002, 0.0786], ["Si", 0.5965, 0.7006, 0.0758], ["Si", 0.704, 0.4005, 0.0753], ["Si", 0.8036, 0.1009, 0.0775], ["Si", 0.9, 0.7994, 0.0784], ["Si", 0.9972, 0.4985, 0.0761], ["C", 0.1477, 0.0512, 0.0407], ["C", 0.4485, 0.1535, 0.0412], ["C", 0.3589, 0.4534, 0.035], ["C", 0.6523, 0.5512, 0.0343], ["C", 0.5437, 0.8552, 0.0392], ["C", 0.8514, 0.9482, 0.041], ["C", 0.7587, 0.2496, 0.0362], ["C", 0.0492, 0.3486, 0.0374], ["C", 0.9482, 0.6519, 0.0382], ["C", 0.2567, 0.7539, 0.0358], ["Si", 0.0047, 0.984, 0.0018], ["Si", 0.2912, 0.1188, 0.0033], ["Si", 0.1996, 0.4059, 0.0015], ["Si", 0.5165, 0.4772, 0.9934], ["Si", 0.396, 0.8365, 0.9948], ["Si", 0.6955, 0.913, 0.006], ["Si", 0.6037, 0.1865, 0.0052], ["Si", 0.9199, 0.2721, 0.9931], ["Si", 0.7958, 0.6311, 0.9981], ["Si", 0.1026, 0.698, 0.0019], ["Zr", 0.0928, 0.6632, 0.6511], ["O", 0.1393, 0.8356, 0.6885], ["O", 0.9216, 0.2512, 0.5848], ["O", 0.9519, 0.6527, 0.4893], ["O", 0.3657, 0.4039, 0.8707], ["N", 0.8085, 0.2729, 0.7655], ["O", 0.6767, 0.5561, 0.489], ["Zr", 0.7504, 0.1974, 0.6237], ["O", 0.5575, 0.3151, 0.9711], ["O", 0.0213, 0.3304, 0.4899], ["O", 0.0167, 0.82, 0.6053], ["O", 0.1382, 0.1911, 0.7931], ["O", 0.9099, 0.1917, 0.6722], ["O", 0.8167, 0.9788, 0.6363], ["Zr", 0.5605, 0.337, 0.8901], ["N", 0.5657, 0.308, 0.8102], ["Zr", 0.0027, 0.3481, 0.7798], ["O", 0.159, 0.0567, 0.8833], ["O", 0.6163, 0.0071, 0.7733], ["O", 0.2083, 0.3355, 0.609], ["Zr", 0.9615, 0.1727, 0.8951], ["O", 0.1503, 0.5519, 0.975], ["O", 0.5538, 0.5004, 0.7368], ["Zr", 0.8386, 0.8961, 0.5698], ["O", 0.0558, 0.8105, 0.7925], ["O", 0.2915, 0.6018, 0.6765], ["Zr", 0.6276, 0.302, 0.7268], ["N", 0.514, 0.6418, 0.8394], ["O", 0.985, 0.3469, 0.8531], ["Zr", 0.3786, 0.447, 0.577], ["O", 0.7494, 0.2486, 0.4883], ["Zr", 0.8953, 0.7394, 0.7602], ["O", 0.2347, 0.666, 0.595], ["Zr", 0.6249, 0.7032, 0.8982], ["O", 0.9327, 0.3499, 0.9414], ["O", 0.152, 0.1298, 0.6963], ["Zr", 0.3739, 0.9652, 0.8977], ["O", 0.2952, 0.8295, 0.8484], ["Zr", 0.747, 0.5928, 0.6383], ["O", 0.5582, 0.8958, 0.8647], ["O", 0.6798, 0.7473, 0.7671], ["O", 0.525, 0.5353, 0.9396], ["O", 0.7365, 0.1927, 0.8854], ["O", 0.0506, 0.8387, 0.974], ["Zr", 0.3349, 0.4992, 0.7346], ["O", 0.5393, 0.8489, 0.4888], ["O", 0.8884, 0.5432, 0.7922], ["O", 0.2393, 0.3537, 0.5218], ["O", 0.9215, 0.056, 0.8343], ["O", 0.2777, 0.0685, 0.5226], ["Zr", 0.1326, 0.9843, 0.8169], ["O", 0.8023, 0.7059, 0.863], ["O", 0.1294, 0.0572, 0.6065], ["Zr", 0.4789, 0.8368, 0.7967], ["O", 0.1045, 0.4302, 0.7159], ["O", 0.6373, 0.7582, 0.6632], ["N", 0.3357, 0.986, 0.9701], ["O", 0.2469, 0.2623, 0.974], ["Zr", 0.4607, 0.0839, 0.5742], ["Zr", 0.6763, 0.9282, 0.7048], ["Zr", 0.3517, 0.2499, 0.8151], ["O", 0.481, 0.1544, 0.4906], ["O", 0.6667, 0.0545, 0.5726], ["O", 0.6336, 0.1272, 0.6851], ["O", 0.6465, 0.0481, 0.9753], ["O", 0.3397, 0.6728, 0.7727], ["O", 0.4369, 0.1532, 0.8768], ["Zr", 0.3474, 0.0809, 0.7052], ["O", 0.4481, 0.7814, 0.9426], ["Zr", 0.4281, 0.7447, 0.6421], ["Zr", 0.0165, 0.9899, 0.6682], ["N", 0.0227, 0.9967, 0.525], ["O", 0.3382, 0.0244, 0.7879], ["Zr", 0.0531, 0.3286, 0.6558], ["N", 0.3912, 0.8866, 0.5906], ["O", 0.7051, 0.3845, 0.66], ["O", 0.4508, 0.8884, 0.7067], ["O", 0.5178, 0.5729, 0.6135], ["Zr", 0.9223, 0.5339, 0.8844], ["Zr", 0.6629, 0.5366, 0.8024], ["O", 0.3996, 0.2729, 0.7346], ["O", 0.1103, 0.6047, 0.8758], ["Zr", 0.198, 0.8635, 0.5629], ["O", 0.7337, 0.78, 0.9737], ["O", 0.8915, 0.6717, 0.6915], ["N", 0.9564, 0.1143, 0.9674], ["O", 0.709, 0.4686, 0.8704], ["O", 0.961, 0.5046, 0.6299], ["O", 0.7738, 0.7101, 0.5798], ["O", 0.8068, 0.9304, 0.4908], ["Zr", 0.291, 0.5953, 0.8432], ["Zr", 0.0994, 0.1936, 0.5553], ["O", 0.431, 0.5106, 0.5115], ["O", 0.507, 0.2944, 0.5818], ["O", 0.8248, 0.5716, 0.9471], ["O", 0.2382, 0.4377, 0.7957], ["O", 0.3995, 0.1171, 0.6408], ["Zr", 0.7284, 0.1338, 0.8162], ["N", 0.2413, 0.7611, 0.4948], ["O", 0.8744, 0.9341, 0.7266]]}, "definitions": "The barrier for holes is the channel's valence edge less the insulator's, and that for electrons is the insulator's conduction edge less the channel's. By our own rule, the glass's valence edge passes over one filled level for every 20 anions, which in oxides usually puts it 0.2 to 0.7 eV under the highest, and with nitrogen can put it further. Its conduction edge passes over up to as many empty levels that are spread over fewer than ten atoms.", "run_times": ["r²SCAN and HSE06 on the channel's crystal in our DFT code (8 atoms): 9 s on 16 vCPUs (AMD EPYC).", "melt, quench and vibrations of the glass with PET-MAD, 6 runs (99 atoms): 1,173 to 2,043 s each on 4 vCPUs (AMD EPYC, Intel Xeon).", "r²SCAN relaxation of the glass in our DFT code, 6 runs (99 atoms): 108 to 392 s each on 16 vCPUs (AMD EPYC).", "levels of the glass in our DFT code, once with HSE06 and twice with dielectric-dependent PBE0, 6 runs (99 atoms): 217 to 528 s each on 16 vCPUs (AMD EPYC, Intel Xeon).", "melt and quench of the insulator on the channel with PET-MAD, 10 runs (230 atoms): 842 to 1,362 s each on 16 vCPUs (AMD EPYC).", "r²SCAN relaxation of the stack in our DFT code, 10 runs (230 atoms): 89 to 198 s each on 16 vCPUs (AMD EPYC, Intel Xeon)."]}